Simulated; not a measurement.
{"formula": "BiGa2AlO6", "space_group": "C2/c", "property": "large polarons", "method": {"name": "r²SCAN, by Fröhlich's model and Feynman's solution of it, from the band masses, the Born charges and the vibrations at Γ", "program": "dft", "known_error": "In our tests on six simple semiconductors and halides, the electrons' coupling lay within 20% of the value that follows from measurements in five (listed by Devreese, arXiv:cond-mat/0004497) and was half of it in CuCl (whose measured phonon we took from memory), and holes, edges of d or f bands and compounds of Pb, Bi or Po weren't tested."}, "notes": ["Spin–orbit coupling is left out. Where an edge is made of the levels of Bi, other than s levels, it can change that carrier's mass severalfold, and the other values change with the mass.", "Masses are in electron masses, at the polar phonons' energy from each band edge, and α is the Fröhlich coupling. The model leaves out short-range forces, which can trap a carrier whatever its α.", "Here k is in the reciprocal vectors of the cell that is given.", "The remaining notes are on the crystal's structure and ground state.", "With spin–orbit coupling a gap in r²SCAN is usually too narrow, so it needn't be nearer the real one than the gap without."], "caution": "Some of these results are doubtful; see the notes after them.", "structure": {"cell": {"a": 11.132, "b": 8.834, "c": 6.272, "beta": 118.82}, "sites": [["Bi", "4e", 0, 0.2172, 0.25], ["Ga", "8f", 0.2034, 0.4414, 0.1716], ["Al", "4e", 0, 0.8258, 0.25], ["O", "8f", 0.0979, 0.2777, 0.0137], ["O", "8f", 0.112, 0.0778, 0.6749], ["O", "8f", 0.1553, 0.417, 0.4237]], "relaxed_in": "r²SCAN", "starting_structure": "a calculated one from the Alexandria database"}, "values": {"electron_frohlich_coupling": null, "electron_polaron_binding_meV": null, "electron_polaron_mass_m_e": null, "hole_frohlich_coupling": null, "hole_polaron_binding_meV": null, "hole_polaron_mass_m_e": null, "mean_longitudinal_polar_phonon_meV": null}, "ground_state": {"method": "r²SCAN", "program": "dft", "energy_above_hull_meV_per_atom": 117, "magnetic_order": "none"}, "notes_on_the_results": {"notes": ["A vibration at Γ is too near zero to tell whether the crystal would distort. It lies at 22i cm⁻¹, and its kinetic energy is 54% O, 34% Ga and 10% Bi.", "ε∞ is 3.85. What follows is for the undistorted crystal, and leaves out any vibration that stays imaginary with the long wave's own field. By the others, 1/ε∞ − 1/ε₀, as a mean over directions, is 0.214. The longitudinal polar modes that screen most lie between 14 and 111 meV. One mean stands for them only roughly. Of all this, only ε∞ counts as a value.", "Electrons, at the zone-boundary point k = (1, 0, 0): the conductivity mass is 1.3, and α uses ⟨√m⟩² = 1.6. Summed over the polar modes, α is 4.92, and with a mean phonon of 46 meV the length √(ħ/2mω) is 7.2 Å. The polaron is bound by 243 meV, and its mass is 14. With the band's anisotropy, the coupling is taken to add to the polaron's mass as α = 6.56 would in a round band. By direction and band, the masses run from about 0.75 to 6.9 or more, so one mass stands for them only roughly. The polaron's mass is unsure, since at so strong a coupling it rises steeply with any error in α, and the carrier may trap itself. None of these numbers for the electrons counts as a value, since the crystal may distort.", "Holes, at the zone-boundary point k = (1, 0, 0): the conductivity mass is 1.5, and α uses ⟨√m⟩² = 1.7. Summed over the polar modes, α is 5.08, and with a mean phonon of 46 meV the length √(ħ/2mω) is 6.9 Å. The polaron is bound by 255 meV, and its mass is 16. With the band's anisotropy, the coupling is taken to add to the polaron's mass as α = 6.64 would in a round band. By direction and band, the masses run from about 0.93 to 8.4 or more, so one mass stands for them only roughly. The polaron's mass is unsure, since at so strong a coupling it rises steeply with any error in α, and the carrier may trap itself. None of these numbers for the holes counts as a value, since the crystal may distort.", "The remaining notes are on the crystal's structure and ground state.", "Without spin–orbit coupling, a wide gap in r²SCAN of an oxide of Bi is typically within about 10% of the measured edge of absorption."]}, "run_times": {"this_property": ["r²SCAN DFPT Γ-point phonons, permittivity and Born charges with their ground state (20 atoms, 36 k-points, further k-points of its own for the field's response): 74 s on 16 vCPUs (Intel Xeon).", "r²SCAN single point with band energies (20 atoms, 36 k-points, bands at 105 k-points): 15 s on 16 vCPUs (Intel Xeon).", "Together these used 24 vCPU-minutes."]}}